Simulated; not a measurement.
{"formula": "Rb4AgI5", "space_group": "I4", "property": "orbital make-up of the electronic states", "method": {"name": "r²SCAN+rVV10, with Löwdin's projections of the states", "program": "our DFT code", "known_error": "In our tests on 61 crystals, our DFT code and VASP agreed within 0.05 eV on a centre and 1 point on a share nine times in ten, but another choice of orbitals often changes a share by 10 to 60% of itself, and typically moves a centre by 0.1 eV, or by 0.3 for an early metal's d and 0.7 for a metal's p."}, "notes": ["Our DFT code projects the states on free atoms' orbitals, made orthogonal by Löwdin's method, and our own script averages over energy, so counts and shares are approximate.", "A shell's centre is the mean energy of the middle 80% of its filled states, over all its element's atoms, and its marks are the means around their 10% and 90% points. Its count includes its share of the bonds, so a formally empty shell has one too.", "Energies are from the valence-band top, and states are counted down to −12 eV, or −17 for Rb 4p and I 5p. A shell may have gaps between its marks, so its centre is a mean and needn't be a level. Weight in a distant band can pull a mark far out, and the centre too.", "The shares of the highest filled and the lowest empty state are means over any states that are degenerate with them. Those within 0.3 eV can differ, since a flatter band nearby can outweigh that state.", "These states are calculated without spin–orbit coupling, which would split I 5p and Rb 4p.", "The remaining notes are on the crystal's structure and ground state.", "r²SCAN+rVV10 puts Cu's and Ag's filled d levels too high, so such a compound's gap is typically 1 to 2 eV too narrow, and can close."], "caution": "Some of these results are doubtful; see the notes after them.", "structure": {"cell": {"a": 11.063, "c": 7.21}, "sites": [["Rb", "8c", 0.0878, 0.3028, 0], ["Ag", "2a", 0, 0, 0.4258], ["I", "2a", 0, 0, 0.0262], ["I", "8c", 0.0906, 0.2642, 0.5008]], "relaxed_in": "r²SCAN+rVV10", "starting_structure": "a calculated one from the Alexandria database"}, "values": {"filled_shells": {"Rb 4p": {"electrons_per_atom": 6.0, "centre_eV": -9.96, "lower_mark_eV": -10.1, "upper_mark_eV": -9.8}, "Ag 4d": {"electrons_per_atom": 10.0, "centre_eV": -2.08, "lower_mark_eV": -2.6, "upper_mark_eV": -0.5}, "I 5p": {"electrons_per_atom": 5.7, "centre_eV": -1.08, "lower_mark_eV": -2.2, "upper_mark_eV": -0.3}}, "shares_within_0.3_eV_of_the_valence_band_top_percent": {"I 5p": 74, "Ag 4d": 24, "the rest": 3}, "shares_within_0.3_eV_of_the_conduction_band_bottom_percent": {"I 5p": 9, "the rest": 91}, "shares_of_the_highest_filled_state_percent": {"I 5p": 74, "Ag 4d": 24, "the rest": 3}, "shares_of_the_lowest_empty_state_percent": {"I 5p": 5, "the rest": 95}}, "ground_state": {"method": "r²SCAN+rVV10", "program": "our DFT code", "energy_above_hull_meV_per_atom": 59, "magnetic_order": "none"}, "notes_on_the_results": {"notes": ["The highest energy at which Rb 4p holds most of the states is −9.74 eV, and the next band begins 7.10 eV above that.", "The rest of the states lies in shells that aren't named, such as most elements' outer s, or in no orbital, as between the atoms. At the conduction-band bottom it is so large that the named shells are a poor description. Most metals' empty p shells aren't projected on, so their neighbours' counts and shares take in part of that weight."]}, "run_times": {"this_property": ["Our DFT code, r²SCAN+rVV10 single point with density of states (10 atoms, 4×4×4 k-mesh, 9×9×9 k-mesh for the density of states): 72 s on 16 vCPUs (Intel Xeon)."]}}